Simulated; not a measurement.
{"formula": "C16H13NO3S2", "space_group": "P2_1", "property": "orbital make-up of the electronic states", "method": {"name": "r²SCAN+rVV10, with Löwdin's projections of the states", "program": "our DFT code", "known_error": "In our tests on 61 crystals, our DFT code and VASP agreed within 0.05 eV on a centre and 1 point on a share nine times in ten, but another choice of orbitals often changes a share by 10 to 60% of itself, and typically moves a centre by 0.1 eV, or by 0.3 for an early metal's d and 0.7 for a metal's p."}, "notes": ["Our DFT code projects the states on free atoms' orbitals, made orthogonal by Löwdin's method, and our own script averages over energy, so counts and shares are approximate.", "A shell's centre is the mean energy of the middle 80% of its filled states, over all its element's atoms, and its marks are the means around their 10% and 90% points. Its count includes its share of the bonds, so a formally empty shell has one too.", "What a shell has below the lowest energy that is counted, as in the 2s bands of N, O and F, is left out, so its count can be short.", "Energies are from the valence-band top, and states are counted down to −12 eV. A shell may have gaps between its marks, so its centre is a mean and needn't be a level. Weight in a distant band can pull a mark far out, and the centre too.", "The shares of the highest filled and the lowest empty state are means over any states that are degenerate with them. Those within 0.3 eV can differ, since a flatter band nearby can outweigh that state.", "The rest of the states lies in shells that aren't named, such as most elements' outer s, or in no orbital, as between the atoms.", "The remaining notes are on the crystal's structure and ground state.", "In a crystal of molecules, the gap in r²SCAN+rVV10 was typically 35 to 45% narrower than by G₀W₀ in our tests."], "values": {"filled_shells": {"C 2p": {"electrons_per_atom": 2.8, "centre_eV": -4.73, "lower_mark_eV": -9.3, "upper_mark_eV": -1.0}, "H 1s": {"electrons_per_atom": 0.7, "centre_eV": -5.69, "lower_mark_eV": -9.8, "upper_mark_eV": -2.8}, "O 2p": {"electrons_per_atom": 4.7, "centre_eV": -3.63, "lower_mark_eV": -7.2, "upper_mark_eV": -0.7}, "N 2p": {"electrons_per_atom": 3.8, "centre_eV": -4.95, "lower_mark_eV": -9.8, "upper_mark_eV": -1.3}, "S 3p": {"electrons_per_atom": 2.6, "centre_eV": -4.85, "lower_mark_eV": -9.3, "upper_mark_eV": -0.7}}, "shares_within_0.3_eV_of_the_valence_band_top_percent": {"C 2p": 39, "O 2p": 36, "S 3p": 21, "N 2p": 1, "the rest": 3}, "shares_within_0.3_eV_of_the_conduction_band_bottom_percent": {"C 2p": 64, "O 2p": 17, "S 3p": 12, "N 2p": 3, "the rest": 5}, "shares_of_the_highest_filled_state_percent": {"C 2p": 55, "S 3p": 33, "O 2p": 11, "the rest": 1}, "shares_of_the_lowest_empty_state_percent": {"C 2p": 64, "O 2p": 17, "S 3p": 10, "N 2p": 3, "the rest": 5}}, "structure": {"cell": {"a": 10.339, "b": 5.606, "c": 12.376, "beta": 105.2}, "sites": [["C", "2a", 0.011, 0.0069, 0.1634], ["C", "2a", 0.0216, 0.3265, 0.9152], ["C", "2a", 0.0878, 0.6684, 0.8248], ["C", "2a", 0.1531, 0.3026, 0.9815], ["C", "2a", 0.1789, 0.0393, 0.7296], ["C", "2a", 0.22, 0.6485, 0.8921], ["C", "2a", 0.2508, 0.4611, 0.9697], ["C", "2a", 0.3002, 0, 0.801], ["C", "2a", 0.3004, 0.7216, 0.3687], ["C", "2a", 0.3147, 0.672, 0.2621], ["C", "2a", 0.3249, 1, 0.5328], ["C", "2a", 0.3297, 0.8079, 0.8826], ["C", "2a", 0.344, 0.9397, 0.4196], ["C", "2a", 0.3734, 0.8385, 0.2061], ["C", "2a", 0.4015, 0.1063, 0.3626], ["C", "2a", 0.4168, 0.0565, 0.2567], ["H", "2a", 0.0554, 0.702, 0.076], ["H", "2a", 0.1122, 0.0222, 0.2169], ["H", "2a", 0.1141, 0.0216, 0.4757], ["H", "2a", 0.1792, 0.1575, 0.0411], ["H", "2a", 0.255, 0.5914, 0.4124], ["H", "2a", 0.28, 0.5026, 0.2227], ["H", "2a", 0.3282, 0.8381, 0.5831], ["H", "2a", 0.3545, 0.4409, 0.0173], ["H", "2a", 0.383, 0.117, 0.7985], ["H", "2a", 0.3866, 0.7997, 0.1237], ["H", "2a", 0.4029, 0.1228, 0.5774], ["H", "2a", 0.434, 0.2763, 0.4022], ["H", "2a", 0.4628, 0.1852, 0.213], ["O", "2a", 0.0217, 0.3186, 0.5873], ["O", "2a", 0.2623, 0.4371, 0.6618], ["O", "2a", 0.4449, 0.7783, 0.9414], ["N", "2a", 0.1946, 0.1216, 0.5172], ["S", "2a", 0.0343, 0.8828, 0.721], ["S", "2a", 0.1621, 0.2582, 0.6223]], "relaxed_in": "r²SCAN+rVV10", "starting_structure": "a measured one from the Crystallography Open Database"}, "ground_state": {"method": "r²SCAN+rVV10", "program": "our DFT code", "energy_above_hull_meV_per_atom": 234, "magnetic_order": "none"}, "notes_on_the_results": {"notes": ["The remaining notes are on the crystal's structure and ground state.", "Its volume ends 7% smaller than in the measured structure from which it began. The calculation leaves out thermal and zero-point expansion."]}, "run_times": {"this_property": ["Our DFT code, r²SCAN+rVV10 single point with density of states (70 atoms, 45 k-points, 300-point k-mesh for the density of states): 6.6 min on 16 vCPUs (Intel Xeon)."]}}